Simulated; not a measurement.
{"formula": "BaZnSn", "space_group": "P6_3/mmc", "property": "optical response and colour of a metal", "method": {"name": "r²SCAN", "program": "dft", "known_error": "In our tests on 21 metals, its reflectance near 633 nm missed the measured one by 4 percentage points in the median, but by 19 to 28 in copper, TiN and AuAl₂, and in an earlier test by 38 in VN."}, "notes": ["The spectrum is that of independent particles, without local fields or spin–orbit coupling. The free electrons' damping isn't calculated, but taken as 0.1 eV. The transitions between bands are smeared by 0.1 eV, and their lifetimes, which would smooth peaks and dips, are left out.", "A reflectance is a flat surface's at normal incidence, and the colour is that of its mirror reflection in daylight. They and ε are means over polarisations. The film is free-standing and has that mean ε, and the sunlight is AM1.5G. The sphere is far smaller than the wavelength, and a value for a range is a mean over photon energy. The dip is the lowest clear local minimum from 390 to 750 nm, and its place is only rough.", "The lowest plasmon is taken as the first energy at which ε₁ rises through zero with an ε₂ under 2, or under 5 if that zero is sharp. The strongest peak of energy loss can lie far higher. Over 8 eV ε₁ often grazes zero, so the plasmon can be many eV wide, and another zero could have counted. Its energy hasn't been tested against measurement.", "The remaining notes are on the crystal's structure and ground state.", "A crystal with this formula and space group has been made, but this one began from another, predicted structure, and needn't have the same arrangement of atoms."], "structure": {"cell": {"a": 4.671, "c": 20.128}, "sites": [["Ba", "2a", 0, 0, 0], ["Ba", "2b", 0, 0, 0.25], ["Zn", "4f", "1/3", "2/3", 0.1246], ["Sn", "4f", "1/3", "2/3", 0.6245]], "relaxed_in": "r²SCAN", "starting_structure": "a calculated one from the Alexandria database"}, "values": {"unscreened_plasma_energy_of_free_electrons_eV": 1.58, "least_unscreened_plasma_energy_over_polarisations_eV": 0.89, "polarisation_of_plasmon_and_onset": "across c", "lowest_plasmon_eV": 10.05, "interband_onset_eV": null, "reflectance_percent": {"450 nm": 41, "550 nm": 34, "633 nm": 47, "650 nm": 49}, "permittivity_at_633_nm": {"ε1": -1.5, "ε2": 12}, "dip_in_reflectance": {"wavelength_nm": 520, "reflectance_percent": 33}, "interband_ε2": {"0.5 eV": 7.2, "0.75 eV": 7.5, "1 eV": 8.9, "1.25 eV": 24, "1.5 eV": 24, "2 eV": 11, "3 eV": 15, "5 eV": 6.9}, "plasmonic_quality_−ε1/ε2_at_633_nm": 0.13, "colour_CIELAB": {"L*": 67, "a*": 12, "b*": -5, "C*": 13}, "sunlight_absorbed_by_an_opaque_piece_percent": 55, "daylight_through_a_10_nm_film_percent": 43, "width_of_hyperbolic_range_eV": 0.0, "absorption_of_a_small_sphere_in_water_um2_per_um3": {"400 to 700 nm": 14, "700 to 1350 nm": 4.0}, "mean_interband_ε2_from_800_to_2500_nm": 15}, "ground_state": {"method": "r²SCAN", "program": "dft", "energy_above_hull_meV_per_atom": 7, "magnetic_order": "none"}, "notes_on_the_results": {"notes": ["The free electrons' plasma energy is 1.58 eV (1.8 across c and 0.9 along c). The plasmon is given for light polarised across c, where the crystal conducts best. That polarisation's ε₁ first rises through zero at 0.34 eV, but with an ε₂ of 22 that is too damped to count as a plasmon. The lowest zero that is sharp, or has little loss, is the plasmon at 10.05 eV.", "Up to 8 eV, the mean ε₂ of the transitions between bands has local peaks of 25 at 1.4 eV and 16 at 2.9 eV. For light polarised across c, the ε₂ of the transitions between bands is already over 1 at 0.3 eV, the lowest energy that is looked at, so no onset is given. A clear window, in which it stays under 1 just above the plasmon, is looked for only where the plasmon lies under 5 eV.", "At 633 nm, by axis, ε is −4.9 + 15i across c and 5.1 + 7.0i along c. Depending on the polarisation, it reflects 56% across c and 30% along c, a contrast of 27 points by the unrounded values.", "Between 0.5 and 5 eV, a small sphere of it in water absorbs with its most prominent peak at 2.11 eV, where its cross-section for each volume is 17 μm² per μm³ and ε is −0.60 + 11i for the polarisation that absorbs most. By 5 eV that cross-section has risen further, to 77. The sphere's plasmon needs ε₁ near −3.5 and a small ε₂.", "From 2.96 eV to 4.85 eV, ε₁ is negative for one polarisation and positive for another, and that is the widest of several such stretches. But to count as hyperbolic it has to be larger in size than ε₂ in both, and no such range is 0.05 eV wide. Within that stretch it comes nearest at 3.91 eV, where ε is −5.0 + 8.1i across c and 6.3 + 10i along c.", "The remaining notes are on the crystal's structure and ground state.", "The crystal lies 7 meV per atom above another structure of this formula, a measured one (COD 1527804) in space group P6_3/mmc too but with its atoms arranged differently."]}, "run_times": {"this_property": ["r²SCAN single point with independent-particle optics (12 atoms, 243 k-points, 195 bands, k·p interpolation between the k-points): 3.9 min on 4 vCPUs (Intel Xeon)."]}}